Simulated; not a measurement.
{"formula": "VRuRhAl", "space_group": "F-43m", "property": "magnetic ground state among collinear orders", "method": {"name": "r²SCAN", "program": "dft", "known_error": "On metals of V to Ni other than oxides and halides in our tests, it told rightly whether a magnet has a net moment or is an antiferromagnet in 82 of 96, made strong magnets' net moments 14% too large on average, and gave moments to 13 of 22 that have no magnetic order. Its competing phases and elements may have used any of our builds. Put on one zero, their energies agreed within 0.13 meV per atom in nine of ten, but about one magnetic run in fifty ended in another state."}, "notes": ["The moments are spins alone, and a site's is that within a sphere whose radius is about 0.4 of its atom's shortest bond.", "The polarisation is averaged over about 0.1 eV.", "Moments that are too large can reverse the polarisation's sign, as they do in iron.", "In our tests r²SCAN made most magnetic metals' net moments too large, a few by over half. A weak moment can be several times too large, and even a large one may not be real."], "caution": "Some of these results are doubtful; see the notes after them.", "structure": {"cell": {"a": 5.982}, "sites": [["V", "4a", 0, 0, 0], ["Ru", "4c", 0.25, 0.25, 0.25], ["Rh", "4d", 0.75, 0.75, 0.75], ["Al", "4b", 0.5, 0.5, 0.5]], "relaxed_in": "r²SCAN", "starting_structure": "a calculated one from the Alexandria database"}, "values": {"magnetic_order": "ferromagnetic", "kind_of_order_is_decided_in_this_method": true, "net_moment_μB_per_formula_unit": 0.99, "magnetisation_T": 0.22, "site_moments_μB": {"V": 0.94, "Ru": -0.12, "Rh": 0.11}, "spin_polarisation_at_fermi_level_percent": 96, "list_of_orders": [{"order": "parallel spins", "energy_meV_per_magnetic_atom": 0}, {"order": "spins opposed in half of the V–V pairs at 4.23 Å and all at 5.98 Å", "energy_meV_per_magnetic_atom": 8.5}, {"order": "spins opposed in 2/3 of the V–V pairs at 4.23 Å and 1/3 at 5.98 Å", "energy_meV_per_magnetic_atom": 11.7}, {"order": "spins opposed in 1/4 of the V–V pairs at 4.23 Å and half at 5.98 Å", "energy_meV_per_magnetic_atom": 16.3}]}, "ground_state": {"method": "r²SCAN", "program": "dft", "energy_above_hull_meV_per_atom": 58}, "notes_on_the_results": {"notes": ["By their coarse meshes of k-points, the list's energies can be several meV off.", "This is the lowest state found from six collinear starts. The list's distances and energies, per V, are from rougher runs with fewer k-points, on the structure relaxed from parallel spins. With the two compared states relaxed and with the full k-points, the best other state lies 9.7 meV per V higher. The list leaves out further states, from +36 up.", "The minority spin has a gap of 0.24 eV, with the Fermi level within 0.05 eV of its upper edge."]}}